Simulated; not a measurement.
{"formula": "GaTiSbO6", "space_group": "P4_2nm", "property": "infrared spectrum", "method": {"name": "r²SCAN, from the harmonic vibrations at Γ and the Born charges", "program": "dft", "known_error": "In our tests of r²SCAN on 200 measured infrared and Raman lines of 41 crystals, half of the frequencies were within 1.6% and nine in ten within 7%, soft ones worst, but no intensity was compared with a measurement."}, "notes": ["By symmetry, the optical modes are 3B1 + 9B2, seen in Raman spectra alone; 8A1 + 14E, seen in both Raman and infrared spectra; and 3A2, seen in neither.", "Only a few kinds of bond are examined in naming a mode's motion, so it may also stretch others.", "The lines are at their harmonic, transverse frequencies. Stability away from Γ wasn't calculated. Intensities are areas, averaged over directions and for a mole of the formula as it's written. A relative one has the largest as 100, and is null where symmetry forbids the line. Brackets give the direction of the field that is absorbed. Only the main shares of the kinetic energy are given.", "The values leave out spin–orbit coupling.", "The remaining notes are on the crystal's structure and ground state.", "The gap in r²SCAN is typically 20 to 30% too narrow, by our tests."], "caution": "Some of these results are doubtful; see the notes after them.", "values": {"infrared_active_lines": 22, "strongest_line_cm-1": 257, "its_intensity_km_per_mol": 2176, "total_intensity_km_per_mol": 11294, "highest_polar_longitudinal_frequency_cm-1": 794, "lines": [{"frequency_cm-1": 106, "symmetry": "E (⊥ c)", "relative_intensity": 2, "raman_active": true, "kinetic_energy": "Sb 50%, Ti 39%"}, {"frequency_cm-1": 135, "symmetry": "E (⊥ c)", "relative_intensity": 0, "raman_active": true, "kinetic_energy": "Ga 70%, Sb 19%"}, {"frequency_cm-1": 143, "symmetry": "B1", "relative_intensity": null, "raman_active": true, "kinetic_energy": "O 100%"}, {"frequency_cm-1": 168, "symmetry": "B2", "relative_intensity": null, "raman_active": true, "kinetic_energy": "Sb 45%, Ga 35%"}, {"frequency_cm-1": 222, "symmetry": "E (⊥ c)", "relative_intensity": 20, "raman_active": true, "kinetic_energy": "Ga 73%, Sb 18%"}, {"frequency_cm-1": 228, "symmetry": "A2", "relative_intensity": null, "raman_active": false, "kinetic_energy": "O 100%"}, {"frequency_cm-1": 257, "symmetry": "E (⊥ c)", "relative_intensity": 100, "raman_active": true, "kinetic_energy": "O 80%"}, {"frequency_cm-1": 258, "symmetry": "A2", "relative_intensity": null, "raman_active": false, "kinetic_energy": "O 100%"}, {"frequency_cm-1": 270, "symmetry": "B2", "relative_intensity": null, "raman_active": true, "kinetic_energy": "Ga 41%, Sb 38%, O 17%"}, {"frequency_cm-1": 275, "symmetry": "E (⊥ c)", "relative_intensity": 54, "raman_active": true, "kinetic_energy": "Ti 61%, O 34%"}, {"frequency_cm-1": 299, "symmetry": "A1 (∥ c)", "relative_intensity": 11, "raman_active": true, "kinetic_energy": "Ga 71%, Sb 25%"}, {"frequency_cm-1": 302, "symmetry": "E (⊥ c)", "relative_intensity": 2, "raman_active": true, "kinetic_energy": "O 64%, Ti 18%, Sb 17%"}, {"frequency_cm-1": 308, "symmetry": "E (⊥ c)", "relative_intensity": 0, "raman_active": true, "kinetic_energy": "O 82%"}, {"frequency_cm-1": 328, "symmetry": "B2", "relative_intensity": null, "raman_active": true, "kinetic_energy": "Ti 59%, O 27%"}, {"frequency_cm-1": 338, "symmetry": "E (⊥ c)", "relative_intensity": 11, "raman_active": true, "kinetic_energy": "Ti 37%, O 24%, Sb 22%"}, {"frequency_cm-1": 350, "symmetry": "A1 (∥ c)", "relative_intensity": 74, "raman_active": true, "kinetic_energy": "Ti 82%", "motion": "stretches Ti–O"}, {"frequency_cm-1": 365, "symmetry": "B1", "relative_intensity": null, "raman_active": true, "kinetic_energy": "O 100%"}, {"frequency_cm-1": 388, "symmetry": "B1", "relative_intensity": null, "raman_active": true, "kinetic_energy": "O 100%"}, {"frequency_cm-1": 389, "symmetry": "A1 (∥ c)", "relative_intensity": 97, "raman_active": true, "kinetic_energy": "O 61%, Sb 33%"}, {"frequency_cm-1": 426, "symmetry": "A2", "relative_intensity": null, "raman_active": false, "kinetic_energy": "O 100%"}, {"frequency_cm-1": 427, "symmetry": "E (⊥ c)", "relative_intensity": 2, "raman_active": true, "kinetic_energy": "O 98%"}, {"frequency_cm-1": 461, "symmetry": "E (⊥ c)", "relative_intensity": 0, "raman_active": true, "kinetic_energy": "O 89%", "motion": "stretches Ti–O"}, {"frequency_cm-1": 492, "symmetry": "E (⊥ c)", "relative_intensity": 41, "raman_active": true, "kinetic_energy": "O 96%", "motion": "stretches Ti–O"}, {"frequency_cm-1": 526, "symmetry": "B2", "relative_intensity": null, "raman_active": true, "kinetic_energy": "O 94%"}, {"frequency_cm-1": 548, "symmetry": "A1 (∥ c)", "relative_intensity": 3, "raman_active": true, "kinetic_energy": "O 97%"}, {"frequency_cm-1": 564, "symmetry": "E (⊥ c)", "relative_intensity": 0, "raman_active": true, "kinetic_energy": "O 99%", "motion": "stretches Sb–O"}, {"frequency_cm-1": 571, "symmetry": "B2", "relative_intensity": null, "raman_active": true, "kinetic_energy": "O 94%"}, {"frequency_cm-1": 588, "symmetry": "E (⊥ c)", "relative_intensity": 8, "raman_active": true, "kinetic_energy": "O 92%", "motion": "stretches Sb–O"}, {"frequency_cm-1": 591, "symmetry": "A1 (∥ c)", "relative_intensity": 3, "raman_active": true, "kinetic_energy": "O 99%"}, {"frequency_cm-1": 605, "symmetry": "E (⊥ c)", "relative_intensity": 87, "raman_active": true, "kinetic_energy": "O 94%", "motion": "stretches Sb–O"}, {"frequency_cm-1": 637, "symmetry": "A1 (∥ c)", "relative_intensity": 0, "raman_active": true, "kinetic_energy": "O 100%", "motion": "stretches Sb–O and Ti–O"}, {"frequency_cm-1": 655, "symmetry": "B2", "relative_intensity": null, "raman_active": true, "kinetic_energy": "O 99%", "motion": "stretches Ti–O and Sb–O"}, {"frequency_cm-1": 692, "symmetry": "B2", "relative_intensity": null, "raman_active": true, "kinetic_energy": "O 82%", "motion": "stretches Ti–O and Sb–O"}, {"frequency_cm-1": 708, "symmetry": "A1 (∥ c)", "relative_intensity": 0, "raman_active": true, "kinetic_energy": "O 99%", "motion": "stretches Sb–O"}, {"frequency_cm-1": 721, "symmetry": "B2", "relative_intensity": null, "raman_active": true, "kinetic_energy": "O 81%", "motion": "stretches Sb–O and Ti–O"}, {"frequency_cm-1": 775, "symmetry": "A1 (∥ c)", "relative_intensity": 2, "raman_active": true, "kinetic_energy": "O 100%", "motion": "stretches Ti–O and Sb–O"}, {"frequency_cm-1": 805, "symmetry": "B2", "relative_intensity": null, "raman_active": true, "kinetic_energy": "O 97%", "motion": "stretches Sb–O and Ti–O"}]}, "structure": {"cell": {"a": 4.601, "c": 9.058}, "sites": [["Ga", "2a", 0, 0, 0], ["Ti", "2a", 0, 0, 0.3315], ["Sb", "2a", 0, 0, 0.6673], ["O", "4c", 0.1945, 0.1945, 0.1687], ["O", "4c", 0.1947, 0.1947, 0.4989], ["O", "4c", 0.197, 0.197, 0.8333]], "relaxed_in": "r²SCAN", "starting_structure": "a calculated one from the Alexandria database"}, "ground_state": {"method": "r²SCAN", "program": "dft", "energy_above_hull_meV_per_atom": 12, "magnetic_order": "none"}, "notes_on_the_results": {"notes": ["The second strongest line, at 389 cm⁻¹, is 97% as strong as the strongest, so a small error could make them change places.", "The Born charges, as means over directions and each element's atoms, are 3.63 for Ga, 5.94 for Ti, 5.25 for Sb and −2.47 for O. A line's dipole needn't follow from the mean Born charges, since their principal values run from −4.03 to −1.34 for O."]}, "run_times": {"this_property": ["r²SCAN DFPT Γ-point phonons, permittivity and Born charges with their ground state (18 atoms, 72 k-points, further k-points of its own for the field's response): 42 s on 16 vCPUs (AMD EPYC)."]}}